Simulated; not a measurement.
{"formula": "Ti3MoB4", "space_group": "Pm", "property": "electric field gradients and quadrupole couplings", "method": {"name": "r²SCAN", "program": "dft", "known_error": "In our tests on 74 crystals, 83 quadrupole couplings of various elements lay typically 10% from the measured ones, and within 25% four times in five, though small ones can be far off."}, "notes": ["The gradients are for atoms at rest. Vzz is the tensor's principal value of largest size. A coupling is the size of eQVzz/h, for the isotope's tabulated quadrupole moment Q (Stone, IAEA, INDC(NDS)-0833, 2021). A site's number counts its element's sites in the structure's order."], "caution": "Some of these results are doubtful; see the notes after them.", "values": {"sites": {"Ti1": {"Vzz_1e21_V_per_m2": 2.24, "asymmetry": 0.14, "isotope": "49Ti", "quadrupole_coupling_size_MHz": 13.4, "highest_NQR_line_MHz": 2.86}, "Ti2": {"Vzz_1e21_V_per_m2": 1.33, "asymmetry": 0.1, "isotope": "49Ti", "quadrupole_coupling_size_MHz": 7.91, "highest_NQR_line_MHz": 1.69}, "Ti3": {"Vzz_1e21_V_per_m2": 2.54, "asymmetry": 0.46, "isotope": "49Ti", "quadrupole_coupling_size_MHz": 15.2, "highest_NQR_line_MHz": 3.19}, "Mo": {"Vzz_1e21_V_per_m2": 2.26, "asymmetry": 0.33, "isotope": "95Mo", "quadrupole_coupling_size_MHz": 1.2, "highest_NQR_line_MHz": 0.353}, "B1": {"Vzz_1e21_V_per_m2": -0.21, "asymmetry": 0.78, "Vzz_axis": "at 78° to its shortest bond (to B)", "isotope": "11B", "quadrupole_coupling_size_MHz": 0.206, "highest_NQR_line_MHz": 0.113}, "B2": {"Vzz_1e21_V_per_m2": -0.2, "asymmetry": 0.04, "Vzz_axis": "at 87° to its shortest bond (to B)", "isotope": "11B", "quadrupole_coupling_size_MHz": 0.193, "highest_NQR_line_MHz": 0.096}, "B3": {"Vzz_1e21_V_per_m2": -0.24, "asymmetry": 0.47, "Vzz_axis": "at 89° to its shortest bond (to B)", "isotope": "11B", "quadrupole_coupling_size_MHz": 0.238, "highest_NQR_line_MHz": 0.123}, "B4": {"Vzz_1e21_V_per_m2": -0.27, "asymmetry": 0.71, "Vzz_axis": "at 80° to its shortest bond (to B)", "isotope": "11B", "quadrupole_coupling_size_MHz": 0.26, "highest_NQR_line_MHz": 0.141}}}, "structure": {"cell": {"a": 4.537, "b": 3.05, "c": 6.021, "beta": 90.36}, "sites": [["Ti", "1a", 0, 0, 0], ["Ti", "1a", 0.2609, 0, 0.4938], ["Ti", "1b", 0.5048, 0.5, 0.8478], ["Mo", "1b", 0.7561, 0.5, 0.3512], ["B", "1a", 0.4788, 0, 0.1414], ["B", "1a", 0.7769, 0, 0.6408], ["B", "1b", 0.2776, 0.5, 0.2014], ["B", "1b", 0.9811, 0.5, 0.701]], "relaxed_in": "r²SCAN", "starting_structure": "a calculated one from the Materials Project"}, "ground_state": {"method": "r²SCAN", "program": "dft", "energy_above_hull_meV_per_atom": 0, "magnetic_order": "none"}, "notes_on_the_results": {"notes": ["By Löwdin's projections, B1's p orbital along the axis of Vzz holds 0.96 electrons, and the two across it 0.89 each on average; B3's p orbital along the axis of Vzz holds 0.96 electrons, and the two across it 0.89 each on average; B4's p orbital along the axis of Vzz holds 0.98 electrons, and the two across it 0.89 each on average. These counts move charge from anions to cations, so they compare only between sites with like neighbours, and to about 0.03 electron. In our tests an imbalance of under 0.2 electron followed the gradient poorly.", "At Ti1, Ti2, Ti3 and Mo, a coarser mesh of k-points may change the gradient by up to a quarter, or by 0.04 × 10²¹ V/m² where it is small."]}, "run_times": {"this_property": ["r²SCAN single point with electric field gradients, 2 runs (8 atoms): 19 s (2,156 k-points) and 36 s (4,536 k-points) on 16 vCPUs (AMD EPYC).", "r²SCAN single point (8 atoms, 1,008 k-points): 13 s on 16 vCPUs (AMD EPYC).", "Together these used 18 vCPU-minutes."]}}